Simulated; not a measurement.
{"formula": "BaSn2O3", "space_group": "Imma", "property": "electric field gradients and quadrupole couplings", "method": {"name": "r²SCAN", "program": "dft", "known_error": "In our tests on 74 crystals, 83 quadrupole couplings of various elements lay typically 10% from the measured ones, and within 25% four times in five, though small ones can be far off."}, "notes": ["The gradients are for atoms at rest. Vzz is the tensor's principal value of largest size. A coupling is the size of eQVzz/h, for the isotope's tabulated quadrupole moment Q (Stone, IAEA, INDC(NDS)-0833, 2021). A site's number counts its element's sites in the structure's order.", "Spin–orbit coupling is left out, which can move the gradients at and beside Sn. In our tests it moved some heavy elements' by next to nothing, and Bi's in Bi₂Se₃ by over half."], "caution": "The crystal's structure or ground state is in some doubt; see the notes after the results.", "structure": {"cell": {"a": 6.203, "b": 8.119, "c": 10.253}, "sites": [["Ba", "4e", 0, 0.25, 0.0459], ["Sn", "8h", 0, 0.0013, 0.6543], ["O", "4e", 0, 0.25, 0.3143], ["O", "8f", 0.2789, 0, 0]], "relaxed_in": "r²SCAN", "starting_structure": "a calculated one from the Open Quantum Materials Database"}, "values": {"sites": {"Ba": {"Vzz_1e21_V_per_m2": 13.9, "asymmetry": 0.36, "isotope": "137Ba", "quadrupole_coupling_size_MHz": 79.1, "highest_NQR_line_MHz": 40.4}, "Sn": {"Vzz_1e21_V_per_m2": -26.4, "asymmetry": 0.3}, "O1": {"Vzz_1e21_V_per_m2": 8.41, "asymmetry": 0.3, "Vzz_axis": "along b (towards a neighbouring Sn)", "isotope": "17O", "quadrupole_coupling_size_MHz": 5.21, "highest_NQR_line_MHz": 1.53}, "O2": {"Vzz_1e21_V_per_m2": 5.51, "asymmetry": 0.8, "Vzz_axis": "along c", "isotope": "17O", "quadrupole_coupling_size_MHz": 3.41, "highest_NQR_line_MHz": 0.933}}}, "ground_state": {"method": "r²SCAN", "program": "dft", "energy_above_hull_meV_per_atom": 98, "magnetic_order": "none"}, "notes_on_the_results": {"notes": ["By Löwdin's projections, O1's p orbital along the axis of Vzz holds 1.51 electrons, and the two across it 1.77 each on average; O2's p orbital along the axis of Vzz holds 1.57 electrons, and the two across it 1.73 each on average. These counts move charge from anions to cations, so they compare only between sites with like neighbours, and to about 0.03 electron. In our tests such counts followed large changes of a gradient, but not always those of about 10%.", "The remaining notes are on the crystal's structure and ground state.", "Another structure of this formula, one from OQMD in space group C2/c, lies 15 meV per atom below the crystal.", "At its size, the gap in r²SCAN is typically 20 to 40% too narrow, by our tests, and can be under half the real one."]}, "run_times": {"this_property": ["r²SCAN single point with electric field gradients (12 atoms, 144 k-points): 14 s on 4 vCPUs (AMD EPYC).", "r²SCAN single point (12 atoms, 144 k-points): 20 s on 4 vCPUs (AMD EPYC).", "Together these used 2.3 vCPU-minutes."]}}